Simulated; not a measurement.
{"formula": "CaEr2S4", "space_group": "Pnma", "property": "dielectric response", "method": {"name": "r²SCAN perturbation theory, at 0 K", "program": "our DFT code", "known_error": "In our tests against measurements, in r²SCAN, electronic permittivities of main-group and closed-shell compounds were typically 4% too high (65 crystals), and static ones under 20 were 4% off (85, mostly measured at room temperature), but no tested crystal had 4f in the core without being an oxide."}, "notes": ["The indices and the reflectance, at normal incidence, hold well below the gap and above the vibrations, and the polarisability is by Clausius and Mossotti's relation. A single permittivity is a mean over directions, and the single index and the reflectance follow from the mean electronic permittivity. The principal indices are listed lowest first, and the birefringence is their spread.", "Tensors have x along a and y in the plane of a and b, and a Born tensor is that of the atom at its site's listed position, with a row for each direction of the field. An element's sites are numbered in the structure's order.", "The listed frequencies are harmonic, at Γ and transverse, with each degenerate set given once. Stability away from Γ wasn't calculated.", "The remaining notes are on the crystal's structure and ground state.", "Er is calculated as trivalent, with its 4f electrons held in the core, so their moment and levels are left out. Its PAW file is pslibrary's, regenerated with an added f projector that was set by agreement with VASP.", "The gap in r²SCAN is typically 20 to 30% too narrow, by our tests."], "caution": "The crystal's structure or ground state is in some doubt; see the notes after the results.", "structure": {"cell": {"a": 12.871, "b": 3.861, "c": 13.034}, "sites": [["Ca", "4c", 0.1307, 0.25, 0.0828], ["Er", "4c", 0.3533, 0.25, 0.2975], ["Er", "4c", 0.3927, 0.25, 0.9168], ["S", "4c", 0.0301, 0.25, 0.8818], ["S", "4c", 0.2426, 0.25, 0.4739], ["S", "4c", 0.2825, 0.25, 0.7379], ["S", "4c", 0.4663, 0.25, 0.1177]], "relaxed_in": "r²SCAN", "starting_structure": "a calculated one from the Materials Project"}, "values": {"static_permittivity": 14.8, "electronic_permittivity": 5.6, "ionic_permittivity": 9.2, "refractive_index": 2.37, "principal_refractive_indices": [2.307, 2.374, 2.414], "birefringence": 0.107, "reflectance_below_the_gap": 0.165, "electronic_polarisability_Å3_per_formula_unit": 23.4, "static_permittivity_tensor": [[14.5, 0, 0], [0, 15.6, 0], [0, 0, 14.3]], "electronic_permittivity_tensor": [[5.64, 0, 0], [0, 5.83, 0], [0, 0, 5.32]], "born_charges_e": [{"site": "Ca", "mean": 2.68, "tensor": [[2.7, 0, -0.12], [0, 2.55, 0], [-0.11, 0, 2.8]]}, {"site": "Er1", "mean": 3.74, "tensor": [[3.61, 0, -0.49], [0, 4.27, 0], [-0.47, 0, 3.35]]}, {"site": "Er2", "mean": 3.7, "tensor": [[3.93, 0, 0.56], [0, 4.16, 0], [0.54, 0, 3.0]]}, {"site": "S1", "mean": -2.55, "tensor": [[-2.62, 0, 0.49], [0, -3.04, 0], [0.3, 0, -2.0]]}, {"site": "S2", "mean": -2.49, "tensor": [[-2.63, 0, -0.02], [0, -2.82, 0], [-0.1, 0, -2.02]]}, {"site": "S3", "mean": -2.5, "tensor": [[-2.41, 0, 0.02], [0, -2.76, 0], [0.05, 0, -2.33]]}, {"site": "S4", "mean": -2.58, "tensor": [[-2.59, 0, 0.3], [0, -2.35, 0], [0.36, 0, -2.81]]}], "infrared_active_frequencies_cm-1": [57, 64, 68, 77, 82, 108, 112, 123, 133, 135, 167, 176, 189, 191, 194, 197, 202, 207, 219, 226, 234, 234, 236, 237, 247, 268, 285, 297, 299, 299, 315, 331], "permittivity_that_each_adds": [0.0, 0.0, 0.01, 0.03, 0.0, 0.02, 0.0, 0.09, 0.0, 0.02, 2.01, 0.19, 0.88, 0.15, 0.33, 2.58, 1.53, 0.0, 0.37, 0.05, 0.39, 0.01, 0.1, 0.18, 0.04, 0.11, 0.0, 0.04, 0.0, 0.01, 0.05, 0.0], "other_optical_frequencies_cm-1": [37, 52, 54, 57, 64, 64, 64, 66, 75, 75, 85, 95, 117, 122, 130, 131, 131, 156, 170, 178, 179, 188, 192, 193, 195, 202, 204, 210, 210, 213, 214, 215, 232, 233, 233, 234, 237, 241, 243, 245, 251, 259, 265, 266, 308, 309, 315, 318, 324], "highest_polar_longitudinal_frequency_cm-1": 341}, "ground_state": {"method": "r²SCAN", "program": "our DFT code", "energy_above_hull_meV_per_atom": 0, "magnetic_order_without_4f_moments": "none"}, "notes_on_the_results": {"notes": ["Of the 9.20 that the ions add to the mean permittivity, 2.58 comes from the vibration at 197 cm⁻¹ (kinetic energy 77% S and 14% Er), 2.01 from that at 167 cm⁻¹ (60% S and 32% Ca) and 1.53 from that at 202 cm⁻¹ (60% S, 26% Er and 14% Ca). The polar vibrations' mean frequency, weighted by what each adds and taken over inverse squares, is 191 cm⁻¹.", "The lowest optical vibration's kinetic energy is 75% Er and 21% S, and the highest one's 81% S and 11% Ca.", "The structure's symmetry forbids piezoelectricity.", "The remaining notes are on the crystal's structure and ground state.", "Learned potentials relaxed some other structures of this formula and put them higher, and DFT didn't calculate them, so one may still be lower."]}, "run_times": {"this_property": ["Our DFT code, r²SCAN DFPT Γ-point phonons, permittivity and Born charges with their ground state (28 atoms, 24 k-points, 160-point k-mesh for the field's response in a reduced basis): 24 min on 16 vCPUs (AMD EPYC)."]}}